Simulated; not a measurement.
{"material": "Zn0.67Mg0.33O with Na on 8.33% of the cation sites and compensating vacancies on 4.17% of the O sites, stress-free", "series": ["Zn0.67Mg0.33O with 2n Na on cation sites and n anion vacancies, in a cell of 48 formula units, stress-free: the number n changes"], "method": "Plane-wave PAW DFT in our DFT code, with static nuclei, in a neutral periodic cell of 48 formula units, Zn28Mg16Na4O46. Structures were searched with the learned potential PET-MAD, which also proposed the steps, and relaxed on r²SCAN+rVV10's forces at the k-point (¼, ¼, ¼). Values in r²SCAN, PBEsol and LDA are each relaxed again in that functional, on its own lattice, and HSE06's are single points on the r²SCAN+rVV10 structures. Energies, gaps and charges are taken on four k-points that include Γ, after a search for lower electronic states, which also tries spin in the main method, and in the others if the gap is narrow. A gap is between the last filled and the first empty level there, a defect's included. The smooth cutoff is centred at 570 eV, or 510 eV in HSE06. The cell's size and c/a are free, and it keeps its hexagonal or cubic shape. The cations are in one fixed quasi-random arrangement. Coordinations are Hoppe's effective ones, with their weighted bond lengths. PET-MAD tried each compensating vacancy or guest anion on each site in turn, separately in each stress-free phase. The layered structure is the wurtzite's own cell, relaxed with each column's mean buckling held at zero, so it needn't be a minimum. Rock salt and zinc blende have a quasi-random arrangement of their own. Two cells' levels are lined up by the mean electrostatic potential at their O atoms. There is no vibrational, surface or interface energy.", "known_errors": ["The checks against measurements give mean differences, for r²SCAN+rVV10 unless another method is named. Our marks were set beforehand. A value's is in brackets, and changes between compositions or stresses have to be within 50% of their size, with 80% going the right way.", "The lattice constant a, against AlScN and GaScN films: 0.8% off on 13 values (mark 1%); the changes are 31% off; 9 of 9 go the right way. This met our marks.", "The ratio c/a, against AlScN, AlBN, GaScN and ZnMgO films: 0.9% off on 20 values (mark 1.5%); the changes are 33% off; 12 of 12 go the right way. This met our marks.", "The HSE06 gap, against AlScN, AlBN, AlYN and ZnMgO films: 12% off on 13 values (mark 10%); the changes are 39% off; 7 of 8 go the right way. This missed our marks.", "The dopant's share past which rock salt is lower than wurtzite, against where it first appears in films: 33% off on 4 values (mark 25%). This missed our marks. It's 49% against 35 to 40% in AlScN, 37% against 58% in ZnMgO, and 19% against 30% in AlCrN.", "Other dopants weren't checked, nor the effects of vacancies or strain.", "VASP's r²SCAN+rVV10 differs by 1% on 7 energies (of 339 meV per formula unit on average).", "In undoped crystals, on 33 energies (of 350 meV per formula unit on average), the differences from the RPA are 3% for r²SCAN+rVV10, 5% for r²SCAN, 9% for PBEsol, 6% for LDA and 4% for HSE06.", "A doped cell's stress-free phases are searched twice, the second time harder. So a lower form may remain.", "Another quasi-random arrangement of the dopants changed 36 energies between phases by 5% on average, and 27 meV per formula unit at most."], "energy_over_the_wurtzite_phase_meV_per_formula_unit": {"layered hexagonal (held flat)": {"r²SCAN+rVV10": 34.0, "r²SCAN": 45.2, "PBEsol": 47.5, "LDA": 39.0, "HSE06": 59.4, "methods_agree_on_the_sign": "yes"}, "rock salt": {"r²SCAN+rVV10": -43.7, "r²SCAN": 2.2, "PBEsol": 10.9, "LDA": -18.0, "HSE06": 56.0, "methods_agree_on_the_sign": "no"}, "zinc blende": {"r²SCAN+rVV10": 41.3, "r²SCAN": 40.0, "PBEsol": 35.1, "LDA": 37.4, "HSE06": 42.9, "methods_agree_on_the_sign": "yes"}}, "lowest_of_these": {"r²SCAN+rVV10": "rock salt", "r²SCAN": "wurtzite", "PBEsol": "wurtzite", "LDA": "rock salt", "HSE06": "wurtzite"}, "changes": {"from": "ZnO with Mg on 33.3% of the cation sites, stress-free", "the layered hexagonal (held flat) phase's energy over the wurtzite phase's, in meV per formula unit": {"r²SCAN+rVV10": -8.2, "r²SCAN": -8.5, "PBEsol": -7.8, "LDA": -10.9, "HSE06": -8.0, "methods_agree_on_the_sign": "yes"}, "the rock salt phase's energy over the wurtzite phase's, in meV per formula unit": {"r²SCAN+rVV10": -59.2, "r²SCAN": -62.8, "PBEsol": -62.0, "LDA": -68.8, "HSE06": -60.6, "methods_agree_on_the_sign": "yes"}, "the zinc blende phase's energy over the wurtzite phase's, in meV per formula unit": {"r²SCAN+rVV10": 12.9, "r²SCAN": 11.2, "PBEsol": 10.5, "LDA": 13.6, "HSE06": 9.3, "methods_agree_on_the_sign": "yes"}, "the wurtzite phase's gap, in eV": {"r²SCAN+rVV10": -0.25, "r²SCAN": -0.22, "PBEsol": -0.14, "LDA": -0.18, "HSE06": -0.32, "methods_agree_on_the_sign": "yes"}, "the wurtzite phase's last filled and first empty levels, in eV": {"HSE06": [-0.1, -0.41]}}, "phases": {"wurtzite": {"search": "PET-MAD relaxed 171 starts, of which 168 kept this phase, and r²SCAN+rVV10 refined 14.", "r²SCAN+rVV10": {"a_A": 3.271, "c_A": 5.176, "c_over_a": 1.583, "mean_u": 0.3902, "least_and_most_buckling_of_a_column_A": [0.19, 0.68], "volume_per_cation_site_A3": 23.98, "by_element": {"Zn": {"coordination": 3.9, "bond_A": 1.967, "bader_charge_e": 1.26}, "Mg": {"coordination": 3.9, "bond_A": 1.959, "bader_charge_e": 1.73}, "Na": {"coordination": 3.1, "bond_A": 2.187, "bader_charge_e": 0.85}, "O": {"coordination": 3.9, "bond_A": 1.971, "bader_charge_e": -1.45}}}, "r²SCAN": {"a_A": 3.28, "c_A": 5.195}, "PBEsol": {"a_A": 3.279, "c_A": 5.2}, "LDA": {"a_A": 3.237, "c_A": 5.136}, "gap_eV": {"r²SCAN+rVV10": 1.78, "r²SCAN": 1.85, "PBEsol": 1.34, "LDA": 1.41, "HSE06": 3.02}, "lowest_sites_found": [{"what": "anion vacancy", "bonded_sites": ["Na", "Na", "Zn", "Zn"], "nearest_dopant_A": 2.0, "nearest_vacancy_A": 3.2}, {"what": "anion vacancy", "bonded_sites": ["Mg", "Na", "Na", "Zn"], "nearest_dopant_A": 2.0, "nearest_vacancy_A": 3.2}]}, "layered hexagonal (held flat)": {"r²SCAN+rVV10": {"a_A": 3.476, "c_A": 4.337, "c_over_a": 1.248, "mean_u": 0.5, "least_and_most_buckling_of_a_column_A": [0.0, 0.0], "volume_per_cation_site_A3": 22.69, "by_element": {"Zn": {"coordination": 4.5, "bond_A": 2.034, "bader_charge_e": 1.29}, "Mg": {"coordination": 4.6, "bond_A": 2.022, "bader_charge_e": 1.74}, "Na": {"coordination": 3.8, "bond_A": 2.17, "bader_charge_e": 0.84}, "O": {"coordination": 4.6, "bond_A": 2.035, "bader_charge_e": -1.46}}}, "r²SCAN": {"a_A": 3.485, "c_A": 4.352}, "PBEsol": {"a_A": 3.484, "c_A": 4.362}, "LDA": {"a_A": 3.442, "c_A": 4.299}, "gap_eV": {"r²SCAN+rVV10": 1.19, "r²SCAN": 1.3, "PBEsol": 0.85, "LDA": 0.84, "HSE06": 2.31}, "last_filled_and_first_empty_levels'_shifts_from_the_wurtzite_phase_eV": {"HSE06": [0.32, -0.4]}}, "rock salt": {"search": "PET-MAD relaxed 171 starts, of which 171 kept this phase, and r²SCAN+rVV10 refined 18.", "r²SCAN+rVV10": {"a_A": 4.259, "volume_per_cation_site_A3": 19.32, "by_element": {"Zn": {"coordination": 5.5, "bond_A": 2.105, "bader_charge_e": 1.3}, "Mg": {"coordination": 5.8, "bond_A": 2.098, "bader_charge_e": 1.75}, "Na": {"coordination": 5.7, "bond_A": 2.259, "bader_charge_e": 0.85}, "O": {"coordination": 5.7, "bond_A": 2.109, "bader_charge_e": -1.47}}}, "r²SCAN": {"a_A": 4.272}, "PBEsol": {"a_A": 4.275}, "LDA": {"a_A": 4.219}, "gap_eV": {"r²SCAN+rVV10": 1.58, "r²SCAN": 1.65, "PBEsol": 1.14, "LDA": 1.22, "HSE06": 2.67}, "last_filled_and_first_empty_levels'_shifts_from_the_wurtzite_phase_eV": {"HSE06": [0.39, 0.04]}, "lowest_sites_found": [{"what": "anion vacancy", "bonded_sites": ["Mg", "Mg", "Zn", "Zn", "Zn", "Zn"], "nearest_dopant_A": 4.8, "nearest_vacancy_A": 3.0}, {"what": "anion vacancy", "bonded_sites": ["Na", "Zn", "Zn", "Zn", "Zn", "Zn"], "nearest_dopant_A": 2.1, "nearest_vacancy_A": 3.0}]}, "zinc blende": {"search": "PET-MAD relaxed 171 starts, of which 171 kept this phase, and r²SCAN+rVV10 refined 13.", "r²SCAN+rVV10": {"a_A": 4.585, "volume_per_cation_site_A3": 24.1, "by_element": {"Zn": {"coordination": 3.8, "bond_A": 1.958, "bader_charge_e": 1.25}, "Mg": {"coordination": 4.0, "bond_A": 1.961, "bader_charge_e": 1.73}, "Na": {"coordination": 3.2, "bond_A": 2.175, "bader_charge_e": 0.85}, "O": {"coordination": 3.9, "bond_A": 1.966, "bader_charge_e": -1.43}}}, "r²SCAN": {"a_A": 4.599}, "PBEsol": {"a_A": 4.6}, "LDA": {"a_A": 4.541}, "gap_eV": {"r²SCAN+rVV10": 1.58, "r²SCAN": 1.65, "PBEsol": 1.17, "LDA": 1.23, "HSE06": 2.8}, "last_filled_and_first_empty_levels'_shifts_from_the_wurtzite_phase_eV": {"HSE06": [0.1, -0.13]}, "lowest_sites_found": [{"what": "anion vacancy", "bonded_sites": ["Na", "Zn", "Zn", "Zn"], "nearest_dopant_A": 2.0, "nearest_vacancy_A": 5.6}, {"what": "anion vacancy", "bonded_sites": ["Na", "Na", "Zn", "Zn"], "nearest_dopant_A": 2.0, "nearest_vacancy_A": 5.6}]}}, "r²SCAN+rVV10_structure_of_the_wurtzite_phase": {"cell_A": [[9.812, 0.0, 0.0], [0.0, 11.33, 0.0], [0.0, 0.0, 10.353]], "fractional_positions": {"Zn": "0.0009 0.9962 0.0024; 0.1670 0.2492 0.0026; 0.0013 0.1600 0.2530; 0.9990 0.9942 0.4978; 0.1655 0.2454 0.5038; 0.9997 0.1596 0.7478; 0.1669 0.9114 0.2500; 0.0062 0.4982 0.4382; 0.9998 0.7113 0.7582; 0.1717 0.9253 0.7497; 0.3354 0.1626 0.2538; 0.5050 0.4169 0.2493; 0.4988 0.2486 0.5007; 0.3374 0.4982 0.0042; 0.4975 0.7504 0.0020; 0.4997 0.9129 0.2485; 0.4978 0.7477 0.4967; 0.4961 0.9161 0.7509; 0.8299 0.2060 0.0129; 0.6582 0.1642 0.2525; 0.6633 0.9957 0.5006; 0.8317 0.2379 0.5052; 0.6630 0.1701 0.7481; 0.8248 0.9163 0.2498; 0.6618 0.5016 0.5045; 0.8264 0.7470 0.5067; 0.6581 0.6687 0.7520; 0.8261 0.9258 0.7505", "Mg": "0.1761 0.4036 0.2462; 0.0335 0.5339 0.0491; 0.1730 0.7570 0.9956; 0.1691 0.7474 0.5105; 0.3283 0.0019 0.0032; 0.4909 0.2496 0.9990; 0.3322 0.9970 0.4962; 0.3318 0.1653 0.7481; 0.4988 0.4188 0.7437; 0.3322 0.6674 0.2487; 0.3355 0.4994 0.4974; 0.3413 0.6650 0.7519; 0.6581 0.9953 0.9972; 0.8249 0.4074 0.2612; 0.8274 0.7587 0.9986; 0.6642 0.6645 0.2463", "Na": "0.1798 0.4139 0.7671; 0.9920 0.6906 0.2736; 0.8613 0.4267 0.6872; 0.6606 0.4990 0.9872", "O": "0.9974 0.9955 0.1935; 0.1668 0.2391 0.1944; 0.9988 0.1612 0.4420; 0.1731 0.4096 0.4391; 0.9989 0.9921 0.6899; 0.1628 0.2367 0.6903; 0.0004 0.1648 0.9427; 0.1525 0.4203 0.9788; 0.9987 0.4902 0.2256; 0.1762 0.7517 0.1812; 0.9990 0.6591 0.4887; 0.1656 0.9103 0.4431; 0.1753 0.7536 0.7021; 0.9981 0.6709 0.9430; 0.1656 0.9202 0.9400; 0.3325 0.9981 0.1935; 0.4969 0.2495 0.1900; 0.3335 0.1634 0.4437; 0.5015 0.4138 0.4423; 0.3347 0.0012 0.6867; 0.4968 0.2499 0.6916; 0.3282 0.1640 0.9397; 0.4785 0.4055 0.9302; 0.3346 0.4993 0.1979; 0.4976 0.7478 0.1932; 0.3289 0.6662 0.4395; 0.4984 0.9149 0.4398; 0.3446 0.5095 0.6819; 0.4974 0.7548 0.6872; 0.3315 0.6644 0.9422; 0.4906 0.9185 0.9424; 0.6615 0.0025 0.1875; 0.8314 0.2452 0.1927; 0.6642 0.1627 0.4418; 0.8343 0.4104 0.4555; 0.6602 0.0019 0.6924; 0.8339 0.2369 0.6940; 0.6588 0.1647 0.9434; 0.6720 0.4965 0.2013; 0.8135 0.7588 0.1834; 0.6657 0.6655 0.4395; 0.8306 0.9126 0.4429; 0.6634 0.5063 0.6951; 0.8270 0.7560 0.6985; 0.6646 0.6843 0.9373; 0.8312 0.9248 0.9411"}}, "run_times": ["one phase's search with PET-MAD, and its r²SCAN+rVV10 relaxations in our DFT code, 6 runs (94 atoms): 544 to 1,555 s each on 8 vCPUs (AMD EPYC, AMD EPYC 9755, Intel Xeon 6975P-C).", "one route's r²SCAN+rVV10 relaxations and elastic bands in our DFT code, with starts and steps from PET-MAD (94 atoms): 1,076 s on 8 vCPUs (Intel Xeon 6975P-C).", "r²SCAN+rVV10 single points in our DFT code, with a search for lower electronic states and Bader charges (94 atoms): 562 s on 8 vCPUs (AMD EPYC 9755).", "the phases, bands and saddle relaxed again in r²SCAN, in our DFT code, with steps from PET-MAD (94 atoms): 511 s on 8 vCPUs (AMD EPYC 9755).", "r²SCAN single points in our DFT code, with a search for lower electronic states (94 atoms): 164 s on 8 vCPUs (AMD EPYC 9755).", "the phases, bands and saddle relaxed again in PBEsol, in our DFT code, with steps from PET-MAD (94 atoms): 395 s on 8 vCPUs (AMD EPYC 9755).", "PBEsol single points in our DFT code, with a search for lower electronic states (94 atoms): 108 s on 8 vCPUs (AMD EPYC 9755).", "the phases, bands and saddle relaxed again in LDA, in our DFT code, with steps from PET-MAD (94 atoms): 556 s on 8 vCPUs (AMD EPYC 9755).", "LDA single points in our DFT code, with a search for lower electronic states (94 atoms): 120 s on 8 vCPUs (AMD EPYC 9755).", "HSE06 single points in our DFT code, with a search for lower electronic states (94 atoms): 41 s on one H100."]}